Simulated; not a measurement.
{"formula": "Ba3Ni4Ga4", "space_group": "I-43m", "property": "optical response and colour of a metal", "method": {"name": "r²SCAN", "program": "dft", "known_error": "In our tests on 21 metals, its reflectance near 633 nm missed the measured one by 4 percentage points in the median, but by 19 to 28 in copper, TiN and AuAl₂, and in an earlier test by 38 in VN."}, "notes": ["The spectrum is that of independent particles, without local fields or spin–orbit coupling. The free electrons' damping isn't calculated, but taken as 0.1 eV. The transitions between bands are smeared by 0.1 eV, and their lifetimes, which would smooth peaks and dips, are left out.", "A reflectance is a flat surface's at normal incidence, and the colour is that of its mirror reflection in daylight. They and ε are means over polarisations. The film is free-standing and has that mean ε, and the sunlight is AM1.5G. The sphere is far smaller than the wavelength, and a value for a range is a mean over photon energy. The dip is the lowest clear local minimum from 390 to 750 nm, and its place is only rough.", "The lowest plasmon is taken as the first energy at which ε₁ rises through zero with an ε₂ under 2, or under 5 if that zero is sharp. The strongest peak of energy loss can lie far higher. Over 8 eV ε₁ often grazes zero, so the plasmon can be many eV wide, and another zero could have counted. Its energy hasn't been tested against measurement."], "structure": {"cell": {"a": 7.724}, "sites": [["Ba", "6b", 0, 0.5, 0.5], ["Ni", "8c", 0.1176, 0.1176, 0.1176], ["Ga", "8c", 0.3048, 0.3048, 0.3048]], "relaxed_in": "r²SCAN", "starting_structure": "a calculated one from the Alexandria database"}, "values": {"unscreened_plasma_energy_of_free_electrons_eV": 2.99, "lowest_plasmon_eV": 11.25, "interband_onset_eV": null, "reflectance_percent": {"450 nm": 49, "550 nm": 57, "633 nm": 54, "650 nm": 53}, "permittivity_at_633_nm": {"ε1": -1.0, "ε2": 19}, "dip_in_reflectance": {"wavelength_nm": 690, "reflectance_percent": 51}, "interband_ε2": {"0.5 eV": 52, "0.75 eV": 49, "1 eV": 23, "1.25 eV": 23, "1.5 eV": 25, "2 eV": 19, "3 eV": 9.2, "5 eV": 5.7}, "plasmonic_quality_−ε1/ε2_at_633_nm": 0.05, "colour_CIELAB": {"L*": 79, "a*": -2, "b*": 6, "C*": 6}, "sunlight_absorbed_by_an_opaque_piece_percent": 43, "daylight_through_a_10_nm_film_percent": 28, "absorption_of_a_small_sphere_in_water_um2_per_um3": {"400 to 700 nm": 21, "700 to 1350 nm": 6.3}, "mean_interband_ε2_from_800_to_2500_nm": 33}, "ground_state": {"method": "r²SCAN", "program": "dft", "energy_above_hull_meV_per_atom": 78, "magnetic_order": "none"}, "notes_on_the_results": {"notes": ["The mean ε₁ first rises through zero at 1.14 eV, but with an ε₂ of 19 that is too damped to count as a plasmon. The lowest zero that is sharp, or has little loss, is the plasmon at 11.25 eV.", "Up to 8 eV, the mean ε₂ of the transitions between bands has a local peak of 28 at 1.4 eV. It is already over 1 at 0.3 eV, the lowest energy that is looked at, so no onset is given. A clear window, in which it stays under 1 just above the plasmon, is looked for only where the plasmon lies under 5 eV.", "The absorption of a small sphere of it in water has no strong, clear peak between 0.5 and 5 eV, but rises to 87 μm² per μm³ by 5 eV. The sphere's plasmon needs ε₁ near −3.5 and a small ε₂."]}, "run_times": {"this_property": ["r²SCAN single point with independent-particle optics (11 atoms, 7×7×7 k-mesh, 179 bands, k·p interpolation between the k-points): 63 s on 4 vCPUs (Intel Xeon)."]}}